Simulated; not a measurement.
{"formula": "Na2BaAs4", "space_group": "C2/c", "property": "orbital make-up of the electronic states", "method": {"name": "r²SCAN+rVV10, with Löwdin's projections of the states", "program": "our DFT code", "known_error": "In our tests on 61 crystals, our DFT code and VASP agreed within 0.05 eV on a centre and 1 point on a share nine times in ten, but another choice of orbitals often changes a share by 10 to 60% of itself, and typically moves a centre by 0.1 eV, or by 0.3 for an early metal's d and 0.7 for a metal's p."}, "notes": ["Our DFT code projects the states on free atoms' orbitals, made orthogonal by Löwdin's method, and our own script averages over energy, so counts and shares are approximate.", "A shell's centre is the mean energy of the middle 80% of its filled states, over all its element's atoms, and its marks are the means around their 10% and 90% points. Its count includes its share of the bonds, so a formally empty shell has one too.", "Energies are from the valence-band top, and states are counted down to −17 eV. A shell may have gaps between its marks, so its centre is a mean and needn't be a level. Weight in a distant band can pull a mark far out, and the centre too.", "The shares of the highest filled and the lowest empty state are means over any states that are degenerate with them. Those within 0.3 eV can differ, since a flatter band nearby can outweigh that state.", "The rest of the states lies in shells that aren't named, such as most elements' outer s, or in no orbital, as between the atoms. Most metals' empty p shells aren't projected on, so their neighbours' counts and shares take in part of that weight.", "The empty d shell of Ba is projected on for the shares, and not for the counts.", "The d shell of Ba is wide enough to take in part of the neighbours' states, so its weight in the filled states can be too high.", "These states are calculated without spin–orbit coupling, which would split Ba 5p."], "caution": "The crystal's structure or ground state is in some doubt; see the notes after the results.", "structure": {"cell": {"a": 19.18, "b": 5.71, "c": 6.959, "beta": 105.17}, "sites": [["Na", "8f", 0.1985, 0.0975, 0.1428], ["Ba", "4e", 0, 0.2358, 0.25], ["As", "8f", 0.1001, 0.296, 0.712], ["As", "8f", 0.1661, 0.4159, 0.4737]], "relaxed_in": "r²SCAN+rVV10", "starting_structure": "a calculated one from the Alexandria database"}, "values": {"filled_shells": {"Ba 5p": {"electrons_per_atom": 6.0, "centre_eV": -14.13, "lower_mark_eV": -14.5, "upper_mark_eV": -13.1}, "As 4s": {"electrons_per_atom": 1.7, "centre_eV": -10.81, "lower_mark_eV": -13.5, "upper_mark_eV": -6.4}, "As 4p": {"electrons_per_atom": 3.9, "centre_eV": -2.95, "lower_mark_eV": -6.9, "upper_mark_eV": -1.0}}, "shares_within_0.3_eV_of_the_valence_band_top_percent": {"As 4p": 88, "Ba 5d": 3, "As 4s": 2, "the rest": 7}, "shares_within_0.3_eV_of_the_conduction_band_bottom_percent": {"As 4p": 47, "Ba 5d": 31, "As 4s": 8, "the rest": 15}, "shares_of_the_highest_filled_state_percent": {"As 4p": 92, "Ba 5d": 1, "the rest": 6}, "shares_of_the_lowest_empty_state_percent": {"As 4p": 40, "Ba 5d": 38, "As 4s": 7, "the rest": 15}}, "ground_state": {"method": "r²SCAN+rVV10", "program": "our DFT code", "energy_above_hull_meV_per_atom": 56, "magnetic_order": "none"}, "notes_on_the_results": {"notes": ["The highest energy at which Ba 5p holds most of the states is −13.91 eV, and the next band begins 0.40 eV above that.", "The remaining notes are on the crystal's structure and ground state.", "In r²SCAN+rVV10, a gap as narrow as this crystal's is often half the real one, or less."]}, "run_times": {"this_property": ["Our DFT code, r²SCAN+rVV10 single point with density of states, 2 runs (14 atoms, 180 k-points, 900-point k-mesh for the density of states): 46 to 77 s each on 16 vCPUs.", "Of these, the runs added for the analysis of the shells (methods run: r²SCAN+rVV10) used 21 vCPU-minutes.", "Of these, the runs added for the analysis of the band edges (methods run: r²SCAN+rVV10) used 12 vCPU-minutes.", "A calculation may also rest on runs that weren't added for it."]}}